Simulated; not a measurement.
{"formula": "EuMgSi", "space_group": "Pnma", "property": "vacancy", "of": {"defect": "Si vacancy", "charge": 0}, "method": {"name": "r²SCAN supercell, relaxed in a fixed cell", "program": "dft", "known_error": "In 25 pure metals the vacancy's energy was 0.3 eV from the measured one on average and up to 1.1 eV off; no alloy or metallic compound was checked, and of magnetic compounds only two oxides, whose O vacancies were 0.3 and 0.9 eV too high."}, "notes": ["It is in a ferromagnetic supercell of 48 atoms that repeats every 11.3 Å.", "Without a U, a semilocal functional misjudges the 4f shell of Eu. So a vacancy that changes the number of 4f electrons may be 1 eV or more off, and in an oxide one that adds to them is probably too cheap.", "In the compound the chemical potential of Si is at most its element's, and wherever it is lower, the vacancy costs less by as much.", "The remaining notes are on the crystal's structure and ground state.", "r²SCAN puts Eu's filled 4f levels too high, which narrows the gap of a compound of divalent Eu or closes it, and its volume can be 5% too small.", "r²SCAN can choose the wrong magnetic order in a metal."], "values": {"formation_energy_with_its_atom_put_in_its_element_eV": 2.18, "the_same_with_no_atom_moved_eV": 2.29, "element_as": "Si (space group Fd-3m)", "change_of_net_moment_muB": 2.0}, "structure": {"cell": {"a": 7.571, "b": 4.487, "c": 8.391}, "sites": [["Eu", "4c", 0.017, 0.25, 0.1834], ["Mg", "4c", 0.1459, 0.25, 0.5646], ["Si", "4c", 0.2761, 0.25, 0.8887]], "relaxed_in": "r²SCAN", "starting_structure": "a calculated one from the Materials Project"}, "ground_state": {"method": "r²SCAN", "program": "dft", "energy_above_hull_meV_per_atom": 0, "magnetic_order": "ferromagnetic"}, "notes_on_the_results": {"notes": ["Relaxing moves the nearest atoms: 4 Mg by 0.06 Å outwards on average; 5 Eu by between 0.06 Å inwards and 0.08 Å outwards.", "A learned potential (PET-OMat) gave DFT its first guess, and found no other low minimum by pushing the atoms around this vacancy."]}, "run_times": {"this_property": ["The learned potential PET-OMat, relaxations of a supercell with a vacancy (47 atoms, 1 defect position): 23 s on 16 vCPUs (Intel Xeon).", "r²SCAN relaxation in a fixed cell, 2 runs (16 k-points, spin-polarised): 87 s (48 atoms, 4 steps) and 1.9 min (47 atoms, 5 steps) on 16 vCPUs (AMD EPYC).", "r²SCAN single point, 3 runs (spin-polarised): from 27 s (12 atoms, 500 k-points) to 5.2 min (47 atoms, 5×5×5 k-mesh) on 16 vCPUs (AMD EPYC), summing to 6.8 min.", "r²SCAN single point (12 atoms, 64 k-points, spin-polarised): 20 s on 4 vCPUs (AMD EPYC).", "Together these used 2.8 vCPU-hours.", "Its runs, timed or not, include those on the perfect crystal, but not any shared ones behind its element's energy."]}}